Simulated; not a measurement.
{"formula": "RhSnAs", "space_group": "P2_1/c", "property": "electric field gradients and quadrupole couplings", "method": {"name": "r²SCAN", "program": "dft", "known_error": "In our tests on 74 crystals, 83 quadrupole couplings of various elements lay typically 10% from the measured ones, and within 25% four times in five, though small ones can be far off."}, "notes": ["The gradients are for atoms at rest. Vzz is the tensor's principal value of largest size. A coupling is the size of eQVzz/h, for the isotope's tabulated quadrupole moment Q (Stone, IAEA, INDC(NDS)-0833, 2021).", "Spin–orbit coupling is left out, which can move the gradients at and beside Sn. In our tests it moved some heavy elements' by next to nothing, and Bi's in Bi₂Se₃ by over half."], "caution": "Some of these results are doubtful; see the notes after them.", "structure": {"cell": {"a": 6.427, "b": 6.282, "c": 6.493, "beta": 113.56}, "sites": [["Rh", "4e", 0.2047, 0.017, 0.1974], ["Sn", "4e", 0.3555, 0.6343, 0.1228], ["As", "4e", 0.153, 0.131, 0.8268]], "relaxed_in": "r²SCAN", "starting_structure": "a calculated one from the Alexandria database"}, "values": {"sites": {"Rh": {"Vzz_1e21_V_per_m2": -2.26, "asymmetry": 0.52}, "Sn": {"Vzz_1e21_V_per_m2": 14.5, "asymmetry": 0.14}, "As": {"Vzz_1e21_V_per_m2": -8.78, "asymmetry": 0.53, "Vzz_axis": "at 29° to its shortest bond (to Rh)", "isotope": "75As", "quadrupole_coupling_size_MHz": 66.0, "highest_NQR_line_MHz": 34.5}}}, "ground_state": {"method": "r²SCAN", "program": "dft", "energy_above_hull_meV_per_atom": 74, "magnetic_order": "none"}, "notes_on_the_results": {"notes": ["By Löwdin's projections, As's p orbital along the axis of Vzz holds 1.18 electrons, and the two across it 1.10 each on average. These counts move charge from anions to cations, so they compare only between sites with like neighbours, and to about 0.03 electron. In our tests an imbalance of under 0.2 electron followed the gradient poorly.", "At Rh and Sn, a coarser mesh of k-points may change the gradient by up to a quarter, or by 0.04 × 10²¹ V/m² where it is small."]}, "run_times": {"this_property": ["r²SCAN single point with electric field gradients, 2 runs (12 atoms): 8 s (392 k-points) and 40 s (810 k-points) on 16 vCPUs.", "r²SCAN single point (12 atoms, 392 k-points): 32 s on 16 vCPUs (Intel Xeon).", "Together these used 21 vCPU-minutes."]}}